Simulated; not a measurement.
{"formula": "Fr5Ce2F12", "space_group": "C2/m", "property": "magnetic ground state among collinear orders", "method": {"name": "r²SCAN+U (U = 1 eV on Ce)", "program": "dft", "known_error": "On oxides and halides of Ce and uranium we have tested it on only two measured magnets, which are too few to give its error."}, "notes": ["The moments are spins alone, and a site's is that within a sphere whose radius is about 0.4 of its atom's shortest bond.", "The values with spin–orbit coupling rest on a further run, with no atom moved and the spins started along c. All the others leave it out.", "The polarisation is averaged over about 0.1 eV.", "Nearly all the compounds of Fr from which the hull is built are copies of like elements' compounds, so a missing competing phase is likelier than usual.", "The electrons with a U may settle in several states, and this is the lowest that a search found in this cell. The moment on Ce is the spin alone, without the orbital moment, which opposes the spin and is usually larger."], "caution": "Some of these results are doubtful; see the notes after them.", "values": {"magnetic_order": "ferromagnetic", "kind_of_order_is_decided_in_this_method": false, "net_moment_μB_per_formula_unit": 1.0, "magnetisation_T": 0.027, "site_moments_μB": {"Ce": 0.49}, "spin_polarisation_at_fermi_level_percent": 100, "whole_band_gap_of_the_insulating_spin_eV": 4.71, "with_spin_orbit": {"sizes_of_spin_moments_μB": {"Ce": 0.48}, "net_spin_moment_μB_per_formula_unit": 0.97}, "without_it_on_the_same_k_points": {"sizes_of_spin_moments_μB": {"Ce": 0.49}, "net_spin_moment_μB_per_formula_unit": 1.0}, "list_of_orders": [{"order": "spins opposed in none of the Ce–Ce pairs at 4.12 Å, all at 7.24 Å and none at 7.65 Å", "energy_meV_per_magnetic_atom": -0.1}, {"order": "spins opposed in none of the Ce–Ce pairs at 4.12 Å, none at 7.24 Å and all at 7.65 Å", "energy_meV_per_magnetic_atom": 0.0}, {"order": "parallel spins", "energy_meV_per_magnetic_atom": 0}, {"order": "spins opposed in none of the Ce–Ce pairs at 4.12 Å, all at 7.24 Å and all at 7.65 Å", "energy_meV_per_magnetic_atom": 0.0}, {"order": "spins opposed in all of the Ce–Ce pairs at 4.12 Å, none at 7.24 Å and none at 7.65 Å", "energy_meV_per_magnetic_atom": 7.1}]}, "structure": {"cell": {"a": 14.48, "b": 8.242, "c": 7.651, "beta": 107.27}, "sites": [["Fr", "2a", 0, 0, 0], ["Fr", "4i", 0.2446, 0, 0.4409], ["Fr", "4i", 0.3339, 0, 0.9655], ["Ce", "4h", 0, 0.2503, 0.5], ["F", "4i", 0.0394, 0, 0.3816], ["F", "4i", 0.4309, 0, 0.3584], ["F", "8j", 0.0874, 0.2974, 0.2991], ["F", "8j", 0.1436, 0.1995, 0.7178]], "relaxed_in": "r²SCAN+U (U = 1 eV on Ce)", "starting_structure": "a guess, made by putting other elements into another crystal's structure, with its cell estimated from like compounds, by learned potentials and a fit to DFT's volumes"}, "ground_state": {"method": "r²SCAN+U", "program": "dft", "energy_above_hull_meV_per_atom": 5}, "notes_on_the_results": {"notes": ["By their coarse meshes of k-points, the list's energies can be several meV off.", "The crystal's relaxation moved far from the starting structure.", "The magnetic order is undecided, since the lowest states are too close to rank with confidence. One of them has opposed spins and no net moment, and the values are for another.", "This is the lowest state found from 13 collinear starts. The list's distances and energies, per Ce, are from rougher runs with fewer k-points, on the structure relaxed from parallel spins. With the full k-points, and relaxed only where that promised a gain, the best other state lies within 0.1 meV per Ce of it. The list leaves out further states, from +2.4 up.", "It is a half-metal, with its gap in the minority spin.", "The crystal comes out as a metal with its U, which suits insulators: a U favours moments, and an order of charges or orbitals that would open a gap can be missed."]}}